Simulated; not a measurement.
{"compound": "Ag(C10H22O5)(hfac)", "formula": "C15H23AgF6O7", "g_per_mol": 537.2, "ligands_with_charges_guessed_from_their_bond_lengths": {"C10H22O5": "COCCOCCOCCOCCOC, bound by 4 O", "hfac": "FC(F)(F)C(=O)C=C([O-])C(F)(F)F, bound by 2 O"}, "crystal": "The start is a measured structure (at 150 K, Jawwad A. Darr et al., 1998, doi:10.1021/ic971206c; COD 4323091). As it's used here, it's in P2_1/c and is made of molecules, with 4 C15H23AgF6O7 in a primitive cell.", "method": "Plane-wave PAW DFT in VASP 6.6.1, at 520 eV, without spin–orbit coupling. rev-vdW-DF2 relaxed the crystal, with its cell and in its starting symmetry unless a mode at Γ proved clearly unstable, and the free molecule. r²SCAN-D4, r²SCAN+rVV10 and, in all but the dearest crystals, PBE0-D4 are single points on those structures. The compound is taken to stay this crystal and to evaporate whole: melting, other crystal forms, the loss of a ligand and decomposition weren't calculated, so a value doesn't show that it can be sublimed. Each molecule is in a cube that keeps it over 9 Å from its images, with a dipole correction. The crystal's k-mesh is 2×2×1 for its energies, in a primitive cell of 8.4×14.2×16.9 Å, and repeats over at least 10.5 Å for its relaxation. PBE0's exact exchange is cut off at 7 Å in both phases. No larger or smaller molecule was tried in the vapour. Its vibrations weren't calculated, so it has no vapour pressure, and the crystal's stability is untested.", "known_errors": ["In a check against measurements, rev-vdW-DF2 met our marks for enthalpies and temperatures, but missed our mark for changes between like compounds. They're mostly halides, carbonyls, cyclopentadienyls and β-diketonates, with no amide or alkoxide. Some vibrations, single points and gases' shapes were redone after its first scores.", "On 69 measured crystals the enthalpy's mean error was 13% in rev-vdW-DF2, 13% in r²SCAN-D4, 19% in r²SCAN+rVV10 and 11% in PBE0-D4, with biases of +8%, +3%, +17% and +3%. Part of that is the measurements', as two of one compound differ by 13% on average, in the 39 that have several. In rev-vdW-DF2 the change between 92 like pairs was off by 14 kJ/mol (81% of its mean size), with the right sign in 40 of the 53 changes of 10 kJ/mol or more.", "On 29, the kelvins at which a measured pressure is reached were off by 8%, 12%, 8% and 12%, in that order of methods, and the pressures by a mean 1.0, 1.6, 1.0 and 1.7 powers of ten. For the 16 metal-organics, hypothetical packings included, log10 of the calculated pressure over the measured one averaged +1.2, +1.9, +0.1 and +2.4, and 9 M(acac)3's entropies of sublimation were 12 to 20% too high, which r²SCAN+rVV10's high enthalpies offset.", "Hypothetical packings were off by 24% in 25 enthalpies and 15% in 6 temperatures, in rev-vdW-DF2. The worst temperature, ZrBr4's, was off by -44%.", "A second DFT program, our DFT code, repeated 44 early crystals' static energies on the same structures. It differed by a mean 1.5% in r²SCAN+rVV10, but was always lower in rev-vdW-DF2: by 4 to 7% for compounds with carbon, and by up to 18% for halides.", "In small crystals, 680 eV (six tested) or finer grids (five) moved the static energies by 0.6% at most. Another 3 Å on the least vacuum and the mesh's least repeat (eleven) moved them by up to 0.3%, or 2% in SbI3. A larger cell for the vibrations moved six crystals' entropies by up to 1.6%, and their lowest optical modes by up to 7%, but in 39 whose first cell had forces of over 0.04 eV/Å it moved the entropy by up to 6%, and in 17 of those a low mode by 10 to 58%. ", "For a random 30 early molecules of over 35 atoms, a longer search of the gas's shapes, from another seed, gained at most 0.6 kJ/mol (0.3% of the static energy). "], "spin": {"net_unpaired_electrons": "0", "about": "No other spin of the crystal's own molecule was calculated."}, "sublimation": [{"change": "Ag(C10H22O5)(hfac), crystal → Ag(C10H22O5)(hfac), gas", "static_energy_kJ_per_mol": {"rev-vdW-DF2": 158.0, "r²SCAN-D4": 148.6, "r²SCAN+rVV10": 176.8, "PBE0-D4": 131.1, "range": "45.7 kJ/mol, 30% of their mean size"}, "enthalpy_at_298_K_kJ_per_mol_guessed_as_2RT_less": {"rev-vdW-DF2": 153.0, "r²SCAN-D4": 143.6, "r²SCAN+rVV10": 171.9, "PBE0-D4": 126.1, "range": "45.8 kJ/mol, 31% of their mean size"}}], "parts_of_the_first_static_energy_kJ_per_mol": {"parting_the_rigid_molecules_in_rev-vdW-DF2": 172.4, "their_relaxing_in_the_gas_in_rev-vdW-DF2": -14.5, "the_D4_term_of_r²SCAN-D4": 82.5, "the_D4_term_of_PBE0-D4": 134.7}, "in_rev-vdW-DF2": {"mean_bonds_Å": {"measured": {"Ag–O": 2.542}, "relaxed_crystal": {"Ag–O": 2.558}, "gas": {"Ag–O": 2.56}}, "crystal": {"density_g_per_cm3": 1.848, "short_contacts_between_molecules_Å": {"O···H": 2.42, "H···H": 2.17, "F···H": 2.51, "Ag···C": 3.76}, "space_group": "P2_1/c", "hall_symbol": "-P 2ybc", "cell_Å_and_degrees": [14.174, 16.886, 8.444, 90.0, 107.155, 90.0], "fractional_sites": "Ag 0.2202 0.9165 0.2466; F 0.1283 0.1447 0.5212; F 0.1403 0.2363 0.3436; F 0.2730 0.1964 0.5367; F 0.4329 0.0627 0.9931; F 0.3154 0.1459 0.8697; F 0.4244 0.1788 0.1051; O 0.2060 0.9094 0.5680; O 0.3852 0.9294 0.4865; O 0.3791 0.8296 0.2168; O 0.1553 0.0429 0.3014; O 0.2736 0.0093 0.0682; O 0.0407 0.8732 0.1425; O 0.1844 0.8256 0.9918; C 0.2708 0.1286 0.2242; C 0.2034 0.1061 0.3095; C 0.2989 0.0794 0.1116; C 0.1133 0.9309 0.5915; C 0.1860 0.1707 0.4289; C 0.3685 0.1172 0.0215; C 0.9641 0.9266 0.1546; C 0.2828 0.9614 0.6587; C 0.3805 0.9285 0.6539; C 0.4714 0.8898 0.4710; C 0.4620 0.8798 0.2898; C 0.3592 0.8240 0.0403; C 0.2646 0.7784 0.9720; C 0.0153 0.8350 0.9838; C 0.0972 0.7796 0.9775; H 0.3030 0.1876 0.2471; H 0.0573 0.8901 0.5171; H 0.0937 0.9922 0.5490; H 0.1174 0.9253 0.7239; H 0.9000 0.8931 0.1686; H 0.9394 0.9644 0.0431; H 0.9957 0.9639 0.2635; H 0.2818 0.9661 0.7890; H 0.2711 0.0215 0.6037; H 0.4411 0.9645 0.7342; H 0.3896 0.8668 0.7013; H 0.4785 0.8312 0.5326; H 0.5386 0.9247 0.5318; H 0.4506 0.9378 0.2257; H 0.5309 0.8531 0.2768; H 0.4202 0.7930 0.0091; H 0.3522 0.8843 0.9871; H 0.2530 0.7654 0.8390; H 0.2676 0.7215 0.0380; H 0.0038 0.8805 0.8853; H 0.9461 0.8012 0.9640; H 0.1121 0.7362 0.0801; H 0.0755 0.7464 0.8589"}, "gas": {"Ag(C10H22O5)(hfac)": {"search": "The learned potential OrbMol-v2 relaxed 40 shaken starts, with any groups turned, and no other isomer tried. DFT relaxed the shape that it has in the crystal's start, and the potential's lowest. They ended within 0.3 kJ/mol.", "ligand_atoms_at_bonding_distance": "Ag has 7 O", "dipole_D": 7.8, "structure_Å": "Ag -0.706 0.821 0.055; F 1.394 -1.632 -3.933; F 2.972 -2.522 -2.696; F 2.882 -0.343 -2.958; F 1.582 -2.309 2.938; F 0.026 -3.740 2.339; F 2.054 -3.926 1.526; O 0.224 2.788 -1.338; O 1.570 1.838 0.963; O -0.644 1.594 2.656; O 0.336 -0.359 -1.723; O -0.292 -1.304 1.062; O -2.831 0.722 -1.613; O -2.946 0.713 1.222; C 1.376 -2.144 -0.471; C 1.172 -1.290 -1.568; C 0.657 -2.065 0.737; C -0.242 2.729 -2.690; C 2.113 -1.467 -2.785; C 1.089 -3.026 1.875; C -2.637 -0.140 -2.740; C 1.651 2.694 -1.267; C 2.075 2.907 0.165; C 1.652 2.088 2.367; C 0.664 1.196 3.078; C -1.693 0.820 3.240; C -2.978 1.221 2.558; C -4.000 0.368 -0.878; C -4.034 1.152 0.411; H 2.164 -2.888 -0.546; H -1.338 2.752 -2.647; H 0.093 1.796 -3.175; H 0.131 3.599 -3.261; H -3.482 -0.047 -3.447; H -2.543 -1.191 -2.413; H -1.701 0.161 -3.222; H 2.111 3.482 -1.896; H 1.982 1.707 -1.639; H 3.182 2.946 0.221; H 1.670 3.870 0.534; H 1.404 3.147 2.571; H 2.678 1.888 2.737; H 0.834 0.134 2.832; H 0.773 1.332 4.173; H -1.764 1.028 4.327; H -1.501 -0.259 3.088; H -3.846 0.797 3.099; H -3.069 2.325 2.546; H -3.985 -0.715 -0.646; H -4.909 0.588 -1.474; H -3.951 2.240 0.214; H -4.996 0.960 0.925"}}}, "run_times": ["r²SCAN single point on a molecule, to choose its spin, in VASP (52 atoms): 88 s on 16 vCPUs (AMD EPYC).", "rev-vdW-DF2 relaxation of a crystal and its cell in VASP (208 atoms): 2,477 s on 32 vCPUs (AMD EPYC).", "single points on a crystal, up to r²SCAN+rVV10, in VASP (208 atoms): 1,249 s on 32 vCPUs (AMD EPYC).", "single points on a crystal, up to PBE0, in VASP (208 atoms): 7,466 s on 32 vCPUs (Intel Xeon).", "rev-vdW-DF2 single point on a molecule in its crystal's shape, in VASP (52 atoms): 174 s on 16 vCPUs (AMD EPYC).", "a search of a molecule's shapes, with the learned potential OrbMol-v2 (52 atoms): 239 s on 8 vCPUs (Intel Xeon).", "rev-vdW-DF2 relaxation of a molecule in VASP, 2 runs (52 atoms): 1,238 to 1,986 s each on 16 vCPUs (AMD EPYC).", "single points on a molecule, up to r²SCAN+rVV10, in VASP (52 atoms): 799 s on 16 vCPUs (AMD EPYC).", "single points on a molecule, up to PBE0, in VASP (52 atoms): 884 s on 16 vCPUs (AMD EPYC)."]}